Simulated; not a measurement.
{"formula": "BiSbF8", "space_group": "P2_1/m", "property": "dielectric response", "method": {"name": "r²SCAN perturbation theory for the field, and r²SCAN+rVV10 finite displacements for the vibrations, at 0 K", "program": "dft", "known_error": "In our tests of r²SCAN on salts of Pb or Bi, without spin–orbit coupling, the static permittivity was typically 17% from the measured one and up to 68% (12 crystals), and no electronic permittivity under 10 was compared with a measurement."}, "notes": ["The indices and the reflectance, at normal incidence, hold well below the gap and above the vibrations, and the polarisability is by Clausius and Mossotti's relation. A single permittivity is a mean over directions, and the single index and the reflectance follow from the mean electronic permittivity. The principal indices are listed lowest first, and the birefringence is their spread.", "Tensors have x along a and y in the plane of a and b, and a Born tensor is that of the atom at its site's listed position, with a row for each direction of the field. An element's sites are numbered in the structure's order.", "The listed frequencies are harmonic, at Γ and transverse, with each degenerate set given once. Stability away from Γ wasn't calculated.", "The remaining notes are on the crystal's structure and ground state.", "Without spin–orbit coupling, the gap in r²SCAN+rVV10 of a compound of Pb, Bi or Po can be far wider than the real one, as it is in PbTe and Bi₂Te₃.", "With spin–orbit coupling a gap in r²SCAN+rVV10 is usually too narrow, so it needn't be nearer the real one than the gap without."], "caution": "The crystal's structure or ground state is in some doubt; see the notes after the results.", "structure": {"cell": {"a": 6.265, "b": 6.631, "c": 7.128, "beta": 105.08}, "sites": [["Bi", "2e", 0.0764, 0.25, 0.4198], ["Sb", "2e", 0.6902, 0.25, 0.8118], ["F", "2e", -0.0454, 0.25, 0.7208], ["F", "2e", 0.446, 0.25, -0.0863], ["F", "2e", 0.506, 0.25, 0.5545], ["F", "2e", 0.8831, 0.25, 0.0679], ["F", "4f", 0.1954, 0.5309, 0.6088], ["F", "4f", 0.2868, 0.4659, 0.1986]], "relaxed_in": "r²SCAN+rVV10", "starting_structure": "a guess, made by putting other elements into another crystal's structure, and relaxing or resizing it with learned potentials"}, "values": {"static_permittivity": 10.4, "electronic_permittivity": 2.5, "ionic_permittivity": 7.86, "refractive_index": 1.58, "principal_refractive_indices": [1.55, 1.568, 1.627], "birefringence": 0.077, "reflectance_below_the_gap": 0.051, "electronic_polarisability_Å3_per_formula_unit": 11.4, "static_permittivity_tensor": [[6.35, 0, -0.98], [0, 17.4, 0], [-0.98, 0, 7.34]], "electronic_permittivity_tensor": [[2.42, 0, -0.03], [0, 2.65, 0], [-0.03, 0, 2.44]], "born_charges_e": [{"site": "Bi", "mean": 4.3, "tensor": [[3.85, 0, -0.29], [0, 5.33, 0], [-0.14, 0, 3.72]]}, {"site": "Sb", "mean": 4.39, "tensor": [[4.35, 0, 0.34], [0, 4.27, 0], [-0.02, 0, 4.56]]}, {"site": "F1", "mean": -1.08, "tensor": [[-1.38, 0, 0.55], [0, -0.73, 0], [0.72, 0, -1.14]]}, {"site": "F2", "mean": -0.81, "tensor": [[-1.07, 0, 0.09], [0, -0.62, 0], [0.1, 0, -0.74]]}, {"site": "F3", "mean": -1.02, "tensor": [[-1.34, 0, -0.64], [0, -0.62, 0], [-0.44, 0, -1.09]]}, {"site": "F4", "mean": -1.17, "tensor": [[-0.66, 0, -0.33], [0, -0.59, 0], [-0.54, 0, -2.24]]}, {"site": "F5", "mean": -1.29, "tensor": [[-1.04, 0.44, -0.03], [0.67, -2.09, -0.54], [-0.03, -0.38, -0.74]]}, {"site": "F6", "mean": -1.01, "tensor": [[-0.83, -0.35, 0.17], [-0.34, -1.43, 0.25], [0.18, 0.28, -0.79]]}], "infrared_active_frequencies_cm-1": [66, 71, 74, 97, 109, 140, 148, 162, 193, 201, 208, 219, 253, 254, 257, 270, 296, 306, 320, 328, 413, 527, 586, 611, 623, 633, 686], "permittivity_that_each_adds": [0.19, 0.39, 2.6, 0.77, 0.0, 0.27, 0.06, 0.3, 1.84, 0.01, 0.01, 0.18, 0.02, 0.35, 0.04, 0.25, 0.02, 0.04, 0.03, 0.07, 0.05, 0.07, 0.01, 0.13, 0.02, 0.09, 0.04], "other_optical_frequencies_cm-1": [46, 55, 71, 84, 88, 91, 100, 105, 147, 159, 163, 191, 203, 207, 241, 267, 272, 274, 286, 300, 310, 311, 393, 394, 523, 545, 616, 632, 636, 688], "highest_polar_longitudinal_frequency_cm-1": 710}, "ground_state": {"method": "r²SCAN+rVV10", "program": "dft", "energy_above_hull_meV_per_atom": 0, "magnetic_order": "none"}, "notes_on_the_results": {"notes": ["Light that passes straight through the layers has indices of 1.566 and 1.627, which differ by 0.061.", "For a field straight across the layers the static permittivity is 5.92. Of the 7.86 that the ions add to the mean permittivity, 2.60 comes from the vibration at 74 cm⁻¹ (kinetic energy 64% F and 26% Bi), 1.84 from that at 193 cm⁻¹ (90% F) and 0.77 from that at 97 cm⁻¹ (46% Bi, 28% F and 25% Sb). The lowest vibration that adds 0.1 or more is at 66 cm⁻¹ (65% F, 25% Bi and 10% Sb), and adds 0.19. The polar vibrations' mean frequency, weighted by what each adds and taken over inverse squares, is 101 cm⁻¹.", "The lowest optical vibration's kinetic energy is 91% F, and the highest one's 84% F and 16% Sb.", "The structure's symmetry forbids piezoelectricity.", "The remaining notes are on the crystal's structure and ground state.", "The crystal's relaxation moved far from the starting structure.", "An estimate puts this formula's other structure higher. It rests on a stored DFT result in the DFT code's r²SCAN+D4, shifted by a fit to the scale of the DFT code's r²SCAN+rVV10. Only the shift depends on a structure that a learned potential relaxed."]}, "run_times": {"this_property": ["r²SCAN+rVV10 finite-difference Γ-point phonons with their ground state (20 atoms, 36 k-points): 2.7 min on 16 vCPUs (Intel Xeon).", "r²SCAN DFPT permittivity and Born charges with their ground state (20 atoms, 36 k-points, further k-points of its own for the field's response): 15 s on 16 vCPUs (AMD EPYC).", "Together these used 47 vCPU-minutes."]}}